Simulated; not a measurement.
{"formula": "V2Mo2O11", "space_group": "R-3m", "property": "one free layer's structure and bands, and the energy to peel it off the crystal", "method": {"name": "r²SCAN+rVV10, with HSE06 for the gap that is marked so", "program": "dft", "known_error": "In our tests its exfoliation energies lay within the wide scatter of measurements for three crystals and 35% under the one measurement for a fourth, the gaps of 11 monolayers were on average a fifth narrower than tunnelling spectra give on a substrate (which itself narrows them), and the ionisation energies of three dichalcogenides were within 0.15 eV of the usual values on a substrate, so that with the narrow gaps their affinities came out 0.4 to 0.6 eV too large, while wide-gap BN's ionisation energy was 1.5 eV too small. Those tests were all without HSE06."}, "notes": ["The layer's values leave out spin–orbit coupling.", "The shortest contact between the crystal's layers is O–O.", "The layer was relaxed with about 14 Å of vacuum between its images, keeping its symmetry, and wasn't tested for distortions or unstable vibrations. Its cell is converged to about 0.3% by its stress, with any steps made between relaxations in fixed cells.", "The space group and the ground state are the bulk crystal's, as are the sizes of the errors in the later notes, though their warnings about the method hold for the layer too."], "caution": "Some of these results are doubtful; see the notes after them.", "structure": {"free_layer": {"layer_group_in_its_standard_setting": "p-3m1", "cell": {"a": 5.428, "b": 5.428, "gamma": 120.0}, "columns": ["element", "x", "y", "height_Å"], "atoms": [["V", 0.6667, 0.3333, -0.884], ["V", 0.3333, 0.6667, 0.884], ["Mo", 0.0, 0.0, -2.739], ["Mo", 0.0, 0.0, 2.739], ["O", 0.0, 0.0, -4.422], ["O", 0.3564, 0.1782, -2.126], ["O", 0.8218, 0.1782, -2.126], ["O", 0.8218, 0.6436, -2.126], ["O", 0.0, 0.5, 0.0], ["O", 0.5, 0.0, 0.0], ["O", 0.5, 0.5, 0.0], ["O", 0.1782, 0.3564, 2.126], ["O", 0.1782, 0.8218, 2.126], ["O", 0.6436, 0.8218, 2.126], ["O", 0.0, 0.0, 4.422]], "relaxed_in": "r²SCAN+rVV10"}, "bulk_crystal": {"cell": {"a": 5.393, "c": 24.456}, "sites": [["V", "6c", 0, 0, 0.1304], ["Mo", "6c", 0, 0, 0.387], ["O", "6c", 0, 0, 0.317], ["O", "9d", 0.5, 0, 0.5], ["O", "18h", 0.1559, 0.8441, 0.0795]], "relaxed_in": "r²SCAN+rVV10", "starting_structure": "a calculated one from the Open Quantum Materials Database"}}, "values": {"exfoliation_energy_meV_per_Å2": 38.0, "exfoliation_energy_meV_per_atom": 64, "layer_band_gap_eV": 1.09, "layer_gap_is_direct": true, "layer_valence_top_at": "Γ", "layer_conduction_bottom_at": "Γ", "layer_band_gap_hse06_eV": 1.88, "layer_ionisation_energy_eV": 8.96, "layer_electron_affinity_eV": 7.87, "layer_magnetic_order": "none", "layer_thickness_between_outermost_nuclei_Å": 8.84, "layer_strain_when_freed_percent": 0.6, "layer_spacing_in_the_crystal_Å": 8.15, "shortest_contact_between_layers_Å": 3.11}, "ground_state": {"method": "r²SCAN+rVV10", "program": "dft", "energy_above_hull_meV_per_atom": 114, "magnetic_order": "none"}, "notes_on_the_results": {"notes": ["Where the edges lie is less sure than the gap, since other valleys may come close.", "In HSE06, by the DFT code, at the same positions and without spin–orbit coupling, the layer's gap is 1.88 eV, direct or nearly so. The crystal's gap in HSE06 is 1.76 eV.", "The remaining notes are on the crystal's structure and ground state.", "At its size, the gap in r²SCAN+rVV10 is typically 20 to 40% too narrow, by our tests, and can be under half the real one."]}, "run_times": {"this_property": ["r²SCAN+rVV10 single point, 3 runs (15 atoms): from 8 s (25 k-points, cell with vacuum) to 18 s (180 k-points) on 4 vCPUs (AMD EPYC), summing to 39 s.", "r²SCAN+rVV10 single point (15 atoms, 180 k-points): 9 s on 16 vCPUs (AMD EPYC).", "r²SCAN+rVV10 relaxation in a fixed cell, 3 runs (15 atoms, 36 k-points, cell with vacuum): from 8 s (5 steps) to 10 s (6 steps) on 16 vCPUs (AMD EPYC), summing to 26 s.", "r²SCAN+rVV10 single point with band energies (15 atoms, 25 k-points, bands at 33 k-points, cell with vacuum): 6 s on 16 vCPUs (AMD EPYC).", "r²SCAN+rVV10 single point with band energies (15 atoms, 25 k-points, bands at 8 k-points, cell with vacuum): 13 s on 4 vCPUs (AMD EPYC).", "HSE06 single point with band energies, 2 runs (15 atoms): 33 s (108 k-points, bands at 3 k-points) and 37 s (36 k-points, bands at 2 k-points, cell with vacuum) on 16 vCPUs (AMD EPYC).", "Together these used 33 vCPU-minutes."]}}